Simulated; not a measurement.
{"formula": "AlCrTaO6", "space_group": "P4_2nm", "property": "band gap and magnetic moments under pressure", "method": {"name": "r²SCAN+U (U = 1 eV on Cr), from cells of slightly less and more volume with the shape and atoms relaxed, at 0 K", "program": "dft", "known_error": "In our tests of r²SCAN on nine mostly stiff crystals without moments, the gap's dE/d ln V was on average 1.0 eV from the measured one and its dE/dP 7 meV per GPa, though a soft crystal's error per GPa can be many times that, and those tests say nothing of a magnet's slopes."}, "notes": ["The slopes leave out spin–orbit coupling, which can change them.", "The remaining notes are on the crystal's structure and ground state.", "r²SCAN+U can choose the wrong magnetic order, or give one to a crystal that really has none."], "caution": "Some of these results are doubtful; see the notes after them.", "values": {"gap_slope_with_pressure_meV_per_GPa": 5.9, "gap_slope_with_log_volume_eV": -1.45, "least_direct_gap_slope_with_log_volume_eV": -1.66, "log_moment_slope_with_log_volume": 0.78, "hydrostatic_bulk_modulus_GPa": 245}, "structure": {"cell": {"a": 4.515, "c": 8.84}, "sites": [["Al", "2a", 0, 0, 0], ["Cr", "2a", 0, 0, 0.331], ["Ta", "2a", 0, 0, 0.6618], ["O", "4c", 0.1904, 0.1904, 0.165], ["O", "4c", 0.2019, 0.2019, 0.8368], ["O", "4c", 0.2029, 0.2029, 0.4971]], "relaxed_in": "r²SCAN+U (U = 1 eV on Cr)", "starting_structure": "a calculated one from the Alexandria database"}, "ground_state": {"method": "r²SCAN+U", "program": "dft", "energy_above_hull_meV_per_atom": 59, "band_gap_eV": 0.41, "band_gap_with_spin_orbit_eV": 0.41, "magnetic_order": "ferromagnetic"}, "notes_on_the_results": {"notes": ["With 2% less and more volume (steps of 0.02 in ln V), and the shape and atoms relaxed, in the same magnetic order, the pressure changes by +5.13 and −4.67 GPa, which is a bulk modulus of 245 GPa. Each 1% of volume changes a by 0.37% and c by 0.26%.", "The r²SCAN+U gap changes by +27 meV when squeezed and by −32 meV when stretched, so dE/d ln V is −1.45 eV and dE/dP is 5.9 meV per GPa.", "The least direct gap changes by +31 meV when squeezed and by −36 meV when stretched, so its dE/d ln V is −1.66 eV and its dE/dP is 6.8 meV per GPa.", "The integral of the spin density's size, which is 0.28 μB per atom, changes by −1.46% when squeezed and by +1.68% when stretched, so d ln m/d ln V is 0.78. The net moment doesn't change.", "Its elastic constants didn't settle whether the structure is mechanically stable, and these results are for it with its symmetry kept.", "The remaining notes are on the crystal's structure and ground state.", "In our tests on oxides of tetravalent or pentavalent Cr, so narrow a gap in r²SCAN with a U was typically a quarter of HSE06's. So it may be several times too narrow, though the only one that we could set against measurement was too wide."]}, "run_times": {"this_property": ["r²SCAN+U relaxation in a fixed cell, 5 runs (18 atoms, 192 k-points, spin-polarised): from 18 s (1 step) to 39 s (5 steps) on 16 vCPUs (AMD EPYC), summing to 2.4 min.", "r²SCAN+U single point with band energies, 3 runs (18 atoms, 192 k-points, bands at 33 k-points, spin-polarised): 14 to 17 s each on 16 vCPUs (AMD EPYC), summing to 47 s.", "Together these used 50 vCPU-minutes."]}}